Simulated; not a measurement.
{"formula": "AgPdF6", "space_group": "P-1", "property": "orbital make-up of the electronic states", "method": {"name": "r²SCAN, with Löwdin's projections of the states", "program": "our DFT code", "known_error": "In our tests on 61 crystals, our DFT code and VASP agreed within 0.05 eV on a centre and 1 point on a share nine times in ten, but another choice of orbitals often changes a share by 10 to 60% of itself, and typically moves a centre by 0.1 eV, or by 0.3 for an early metal's d and 0.7 for a metal's p."}, "notes": ["Our DFT code projects the states on free atoms' orbitals, made orthogonal by Löwdin's method, and our own script averages over energy, so counts and shares are approximate.", "A shell's centre is the mean energy of the middle 80% of its filled states, over all its element's atoms, and its marks are the means around their 10% and 90% points. Its count includes its share of the bonds, so a formally empty shell has one too.", "What a shell has below the lowest energy that is counted, as in the 2s bands of N, O and F, is left out, so its count can be short.", "Energies are from the valence-band top, and states are counted down to −12 eV. A shell may have gaps between its marks, so its centre is a mean and needn't be a level. Weight in a distant band can pull a mark far out, and the centre too.", "The shares of the highest filled and the lowest empty state are means over any states that are degenerate with them. Those within 0.3 eV can differ, since a flatter band nearby can outweigh that state.", "The rest of the states lies in shells that aren't named, such as most elements' outer s, or in no orbital, as between the atoms. Most metals' empty p shells aren't projected on, so their neighbours' counts and shares take in part of that weight.", "The remaining notes are on the crystal's structure and ground state.", "r²SCAN can choose the wrong magnetic order, or give one to a crystal that really has none."], "caution": "The crystal's structure or ground state is in some doubt; see the notes after the results.", "structure": {"cell": {"a": 4.974, "b": 5.038, "c": 10.03, "alpha": 77.06, "beta": 77.58, "gamma": 61.01}, "sites": [["Ag", "1a", 0, 0, 0], ["Ag", "1h", 0.5, 0.5, 0.5], ["Pd", "2i", 0.2019, 0.2854, 0.2497], ["F", "2i", 0.0767, 0.6718, 0.8687], ["F", "2i", 0.1378, 0.4373, 0.6328], ["F", "2i", 0.1578, 0.9506, 0.3626], ["F", "2i", 0.2608, 0.6264, 0.136], ["F", "2i", 0.4655, 0.979, 0.8659], ["F", "2i", 0.4896, 0.2316, 0.3672]], "relaxed_in": "r²SCAN", "starting_structure": "a measured one from the Crystallography Open Database"}, "values": {"filled_shells": {"Ag 4d": {"electrons_per_atom": 9.3, "centre_eV": -2.34, "lower_mark_eV": -4.9, "upper_mark_eV": -0.6}, "Pd 4d": {"electrons_per_atom": 7.5, "centre_eV": -3.71, "lower_mark_eV": -6.5, "upper_mark_eV": -0.6}, "F 2p": {"electrons_per_atom": 5.5, "centre_eV": -3.23, "lower_mark_eV": -5.7, "upper_mark_eV": -1.0}}, "shares_within_0.3_eV_of_the_valence_band_top_percent": {"F 2p": 45, "Ag 4d": 36, "Pd 4d": 17, "the rest": 2}, "shares_within_0.3_eV_of_the_conduction_band_bottom_percent": {"Ag 4d": 51, "F 2p": 36, "Pd 4d": 9, "the rest": 3}, "shares_of_the_highest_filled_state_percent": {"F 2p": 46, "Ag 4d": 32, "Pd 4d": 20, "the rest": 2}, "shares_of_the_lowest_empty_state_percent": {"Ag 4d": 47, "F 2p": 34, "Pd 4d": 15, "the rest": 4}, "other_spins_edge_below_the_valence_band_top_eV": 0.16, "other_spins_edge_above_the_conduction_band_bottom_eV": 1.27, "top_and_bottom_have_opposite_spins": false}, "ground_state": {"method": "r²SCAN", "program": "our DFT code", "energy_above_hull_meV_per_atom": 0, "magnetic_order": "ferromagnetic"}, "notes_on_the_results": {"notes": ["The remaining notes are on the crystal's structure and ground state.", "Without a U, the gap in r²SCAN of a compound with moments on an open d shell can be several times too narrow."]}, "run_times": {"this_property": ["Our DFT code, r²SCAN single point with density of states (16 atoms, 147 k-points, 1,014-point k-mesh for the density of states, spin-polarised): 1.8 min on 16 vCPUs (AMD EPYC)."]}}